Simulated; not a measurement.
{"formula": "Sm2Pd2In", "space_group": "P4/mbm", "property": "optical response and colour of a metal", "method": {"name": "r²SCAN", "program": "our DFT code", "known_error": "In our tests on 21 metals, its reflectance near 633 nm missed the measured one by 4 percentage points in the median, but by 19 to 28 in copper, TiN and AuAl₂, and in an earlier test by 38 in VN."}, "notes": ["The spectrum is that of independent particles, without local fields or spin–orbit coupling. The free electrons' damping isn't calculated, but taken as 0.1 eV. The transitions between bands are smeared by 0.1 eV, and their lifetimes, which would smooth peaks and dips, are left out.", "A reflectance is a flat surface's at normal incidence, and the colour is that of its mirror reflection in daylight. They and ε are means over polarisations. The film is free-standing and has that mean ε, and the sunlight is AM1.5G. The sphere is far smaller than the wavelength, and a value for a range is a mean over photon energy.", "The 4f electrons of Sm are held in the core, so every transition from or to them is missing.", "The lowest plasmon is taken as the first energy at which ε₁ rises through zero with an ε₂ under 2, or under 5 if that zero is sharp. The strongest peak of energy loss can lie far higher. Over 8 eV ε₁ often grazes zero, so the plasmon can be many eV wide, and another zero could have counted. Its energy hasn't been tested against measurement.", "The remaining notes are on the crystal's structure and ground state.", "Sm is calculated as trivalent, with its 4f electrons held in the core, so their moment and levels are left out. Its PAW file is pslibrary's, regenerated with an added f projector that was set by agreement with VASP."], "caution": "The crystal's structure or ground state is in some doubt; see the notes after the results.", "structure": {"cell": {"a": 7.764, "c": 3.798}, "sites": [["Sm", "4g", 0.1756, 0.6756, 0], ["Pd", "4h", 0.3731, 0.8731, 0.5], ["In", "2b", 0, 0, 0.5]], "relaxed_in": "r²SCAN", "starting_structure": "a calculated one from the Materials Project"}, "values": {"unscreened_plasma_energy_of_free_electrons_eV": 3.8, "least_unscreened_plasma_energy_over_polarisations_eV": 3.61, "polarisation_of_plasmon_and_onset": "along c", "lowest_plasmon_eV": 10.76, "interband_onset_eV": null, "reflectance_percent": {"450 nm": 48, "550 nm": 46, "633 nm": 50, "650 nm": 50}, "permittivity_at_633_nm": {"ε1": -0.93, "ε2": 15}, "interband_ε2": {"0.5 eV": 73, "0.75 eV": 65, "1 eV": 37, "1.25 eV": 21, "1.5 eV": 16, "2 eV": 14, "3 eV": 13, "5 eV": 6.1}, "plasmonic_quality_−ε1/ε2_at_633_nm": 0.06, "colour_CIELAB": {"L*": 74, "a*": 2, "b*": -1, "C*": 2}, "sunlight_absorbed_by_an_opaque_piece_percent": 42, "daylight_through_a_10_nm_film_percent": 32, "width_of_hyperbolic_range_eV": 0.0, "absorption_of_a_small_sphere_in_water_um2_per_um3": {"400 to 700 nm": 18, "700 to 1350 nm": 6.8}, "mean_interband_ε2_from_800_to_2500_nm": 41}, "ground_state": {"method": "r²SCAN", "program": "our DFT code", "energy_above_hull_meV_per_atom": 0, "magnetic_order_without_4f_moments": "none"}, "notes_on_the_results": {"notes": ["The free electrons' plasma energy is 3.80 eV (3.6 across c and 4.1 along c). The plasmon is given for light polarised along c, where the crystal conducts best. That polarisation's ε₁ first rises through zero at 2.01 eV, but with an ε₂ of 9.3 that is too damped to count as a plasmon. The lowest zero that is sharp, or has little loss, is the plasmon at 10.76 eV.", "For light polarised along c, the ε₂ of the transitions between bands is already over 1 at 0.3 eV, the lowest energy that is looked at, so no onset is given. A clear window, in which it stays under 1 just above the plasmon, is looked for only where the plasmon lies under 5 eV.", "At 633 nm, depending on the polarisation, it reflects 52% across c and 44% along c, a contrast of 8 points.", "The absorption of a small sphere of it in water has no strong, clear peak between 0.5 and 5 eV, but rises to 80 μm² per μm³ by 5 eV. The sphere's plasmon needs ε₁ near −3.5 and a small ε₂.", "From 2.02 eV to 3.05 eV, ε₁ is negative for one polarisation and positive for another, and that is the widest of several such stretches. But to count as hyperbolic it has to be larger in size than ε₂ in both, and no such range is 0.05 eV wide. Within that stretch it comes nearest at 2.64 eV, where ε is −2.3 + 12i across c and 6.0 + 16i along c.", "The remaining notes are on the crystal's structure and ground state.", "Learned potentials relaxed some other structures of this formula and put them higher, and DFT didn't calculate them, so one may still be lower."]}, "run_times": {"this_property": ["Our DFT code, r²SCAN single point with independent-particle optics (10 atoms, 252 k-points, 105 empty bands): 48 min on 4 vCPUs (AMD EPYC)."]}}